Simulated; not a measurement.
{"formula": "MnPt3Zn2", "space_group": "P4/mmm", "property": "Bader charges", "method": {"name": "r²SCAN, with Bader's analysis of the density", "program": "our DFT code", "known_error": "In our tests on over 100 crystals, our DFT code's and VASP's mean charges of an element differed by 0.01 e in the median, and by about 0.3 e at most, in perchlorates, where our DFT code's match a calculation with all the electrons."}, "notes": ["Sites are numbered by element in the order of the structure's list, and are given only where an element's atoms differ by 0.05 e or more.", "A Bader charge is not an oxidation state: in a salt it's usually smaller, and in an alloy it also counts how the atoms share the space.", "Our own script averages the atoms' charges, and gives any maximum of the density on a bond between two like atoms of a non-metal or metalloid to those atoms.", "Electrons between the atoms, as in an electride, count as an atom's unless the density has a maximum there.", "The values leave out spin–orbit coupling.", "The remaining notes are on the crystal's structure and ground state.", "r²SCAN can give a metal moments that are too large, or that the real one lacks, and can choose the wrong order."], "values": {"mean_charges_e": {"Mn": 0.99, "Pt": -0.77, "Zn": 0.65}, "charges_of_unlike_sites_e": {"Pt1": -0.67, "Pt2": -0.81}, "mean_basin_volumes_Å3": {"Mn": 10.2, "Pt": 18.6, "Zn": 10.1}}, "structure": {"cell": {"a": 2.858, "c": 10.532}, "sites": [["Mn", "1a", 0, 0, 0], ["Pt", "1d", 0.5, 0.5, 0.5], ["Pt", "2h", 0.5, 0.5, 0.172], ["Zn", "2g", 0, 0, 0.3363]], "relaxed_in": "r²SCAN", "starting_structure": "a calculated one from the Alexandria database"}, "ground_state": {"method": "r²SCAN", "program": "our DFT code", "energy_above_hull_meV_per_atom": 2, "magnetic_order": "antiferromagnetic"}, "run_times": {"this_property": ["Our DFT code, r²SCAN single point with Bader charges (12 atoms, 486 k-points, spin-polarised): 22 s on 16 vCPUs (AMD EPYC)."]}}